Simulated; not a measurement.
{"formula": "ErSi2", "space_group": "P6/mmm", "property": "plasma frequency and Fermi velocity", "method": {"name": "r²SCAN", "program": "Our DFT code and BoltzTraP2 26.3.1", "known_error": "In our tests on 28 metals, its plasma frequencies missed the measured ones by 13% in the median and were mostly too high, most of all in the magnets Fe and FeSn, at 1.7 and 2.6 times the measured."}, "notes": ["BoltzTraP2 interpolated the bands from 270 irreducible k-points. The sums over the Fermi surface are at 300 K, without spin–orbit coupling. The plasma frequency is Drude's, unscreened. All electrons are taken to have one mean free path λ, which isn't calculated. Correlations that make electrons heavier are left out.", "The remaining notes are on the crystal's structure and ground state.", "A real form can lie above another if it is made at high pressure or temperature. DFT can also misrank two forms, as r²SCAN puts rutile above anatase, and hcp Co above bcc.", "Er is calculated as trivalent, with its 4f electrons held in the core, so their moment and levels are left out. Its PAW file is pslibrary's, regenerated with an added f projector that was set by agreement with VASP."], "values": {"plasma_frequency_eV": 7.28, "rms_fermi_velocity_1e5_m_per_s": 7.86, "resistivity_times_mean_free_path_1e-16_ohm_m2": 7.88, "lowest_plasma_frequency_eV": 5.64, "highest_plasma_frequency_eV": 7.97, "resistivity_times_mean_free_path_along_best_axis_1e-16_ohm_m2": 6.76, "resistivity_times_mean_free_path_along_worst_axis_1e-16_ohm_m2": 11.8}, "structure": {"cell": {"a": 4.053, "c": 3.898}, "sites": [["Er", "1a", 0, 0, 0], ["Si", "2d", "1/3", "2/3", 0.5]], "relaxed_in": "r²SCAN", "starting_structure": "a calculated one from the Materials Project"}, "ground_state": {"method": "r²SCAN", "program": "our DFT code", "energy_above_hull_meV_per_atom": 110, "magnetic_order_without_4f_moments": "none"}, "notes_on_the_results": {"notes": ["The plasma frequency is 7.97 eV in the ab plane and 5.64 along c, with a root mean square of 7.28.", "The resistivity times λ is 6.76 × 10⁻¹⁶ Ω m² in the ab plane and 11.8 along c, with a harmonic mean of 7.88.", "The remaining notes are on the crystal's structure and ground state.", "Another structure of this formula, one from the Materials Project in space group I4_1/amd, lies 14 meV per atom below the crystal."]}, "run_times": {"this_property": ["Our DFT code, r²SCAN single point with band energies, 3 runs (3 atoms, 10×10×10 k-mesh): from 6 s (bands at 133 k-points) to 11 s (bands at 320 k-points) on 4 vCPUs, summing to 24 s.", "BoltzTraP2, band interpolation and Boltzmann transport, 2 runs (3 atoms, 4 bands): 8 s (133 irreducible k-points) and 8 s (270 irreducible k-points) on 4 vCPUs (AMD EPYC).", "Together these used 2.7 vCPU-minutes."]}}